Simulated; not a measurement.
{"formula": "Cu4Zn3Ga", "space_group": "P4/mmm", "property": "orbital make-up of the electronic states", "method": {"name": "r²SCAN, with Löwdin's projections of the states", "program": "our DFT code", "known_error": "In our tests on 61 crystals, our DFT code and VASP agreed within 0.05 eV on a centre and 1 point on a share nine times in ten, but another choice of orbitals often changes a share by 10 to 60% of itself, and typically moves a centre by 0.1 eV, or by 0.3 for an early metal's d and 0.7 for a metal's p."}, "notes": ["Our DFT code projects the states on free atoms' orbitals, made orthogonal by Löwdin's method, and our own script averages over energy, so counts and shares are approximate.", "A shell's centre is the mean energy of the middle 80% of its filled states, over all its element's atoms, and its marks are the means around their 10% and 90% points. Its count includes its share of the bonds, so a formally empty shell has one too.", "In our tests against measurement (in arXiv:1505.05245 and arXiv:2007.11150), r²SCAN put the d states of Zn and Cd 1.6 to 3.2 eV too high.", "Energies are from the Fermi level, and states are counted down to −12 eV, or −17 for Zn 3d, Ga 4s and Ga 4p. A shell may have gaps between its marks, so its centre is a mean and needn't be a level. Weight in a distant band can pull a mark far out, and the centre too.", "Densities of states are of both spins, and are converged to about 5%, except beside narrow peaks and in dips. Those at the Fermi level are averaged over about 0.1 eV, so beside a steep edge they take in its tail."], "caution": "Some of these results are doubtful; see the notes after them.", "structure": {"cell": {"a": 4.151, "c": 5.842}, "sites": [["Cu", "4i", 0, 0.5, 0.2495], ["Zn", "1a", 0, 0, 0], ["Zn", "1b", 0, 0, 0.5], ["Zn", "1c", 0.5, 0.5, 0], ["Ga", "1d", 0.5, 0.5, 0.5]], "relaxed_in": "r²SCAN", "starting_structure": "a calculated one from the Alexandria database"}, "values": {"filled_shells": {"Cu 3d": {"electrons_per_atom": 9.8, "centre_eV": -3.62, "lower_mark_eV": -4.8, "upper_mark_eV": -2.8}, "Zn 3d": {"electrons_per_atom": 10.0, "centre_eV": -7.89, "lower_mark_eV": -8.3, "upper_mark_eV": -7.2}, "Ga 4s": {"electrons_per_atom": 1.4, "centre_eV": -7.44, "lower_mark_eV": -10.4, "upper_mark_eV": -1.9}, "Ga 4p": {"electrons_per_atom": 3.3, "centre_eV": -4.14, "lower_mark_eV": -8.2, "upper_mark_eV": -0.8}}, "states_at_the_fermi_level_per_eV_per_atom": 0.22, "mean_states_per_eV_per_atom_in_ranges_from_the_fermi_level": {"−1.5 to 0 eV": 0.27, "−0.3 to 0 eV": 0.22, "0 to 0.3 eV": 0.21, "0 to 1.5 eV": 0.18}, "shares_at_the_fermi_level_percent": {"Ga 4p": 21, "Cu 3d": 15, "Ga 4s": 4, "Zn 3d": 1, "the rest": 60}, "states_at_the_fermi_level_per_eV_per_atom_of_its_element": {"Cu 3d": 0.065, "Zn 3d": 0.007, "Ga 4s": 0.062, "Ga 4p": 0.35}}, "ground_state": {"method": "r²SCAN", "program": "our DFT code", "energy_above_hull_meV_per_atom": 20, "magnetic_order": "none"}, "notes_on_the_results": {"notes": ["Within 1.5 eV of the Fermi level the density of states, per eV and atom and averaged over about 0.1 eV, is highest (0.36) at the lower end of that range. Within 1.5 eV of the Fermi level it is lowest (0.15) at +0.95 eV.", "The rest of the states lies in shells that aren't named, such as most elements' outer s, or in no orbital, as between the atoms. At the Fermi level it is so large that the named shells are a poor description. Most metals' empty p shells aren't projected on, so their neighbours' counts and shares take in part of that weight.", "The remaining notes are on the crystal's structure and ground state.", "The crystal's relaxation began in space group Pmma with 16 atoms in the primitive cell, and ended within 0.03 Å of the higher symmetry of space group P4/mmm."]}, "run_times": {"this_property": ["Our DFT code, r²SCAN single point with density of states (8 atoms, 486 k-points, 2,816-point k-mesh for the density of states): 59 s on 4 vCPUs (Intel Xeon)."]}}